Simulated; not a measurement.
{"formula": "Tl2TcF7", "space_group": "C2/c", "property": "electric field gradients and quadrupole couplings", "method": {"name": "r²SCAN", "program": "dft", "known_error": "In our tests on 74 crystals, none a known magnet or with a U, 83 quadrupole couplings lay typically 10% from the measured ones, but small ones can be far off, and in four salts with nearly degenerate d orbitals Fe's Mössbauer splittings were mostly 1.6 to 3 times too large."}, "notes": ["The gradients are for atoms at rest. Vzz is the tensor's principal value of largest size. A coupling is the size of eQVzz/h, for the isotope's tabulated quadrupole moment Q (Stone, IAEA, INDC(NDS)-0833, 2021). A site's number counts its element's sites in the structure's order.", "Spin–orbit coupling is left out, which can move the gradients at and beside Tl. In our tests it moved some heavy elements' by next to nothing, and Bi's in Bi₂Se₃ by over half.", "We haven't compared a gradient at Tl with measurement, so the known error doesn't cover it.", "The gradients are those of the magnetic state, whose order, uneven filling of the orbitals or slight distortion can give a site a gradient or an asymmetry that the structure's symmetry forbids. Where it makes a site's atoms differ, the largest is given. An NQR line leaves out the hyperfine field of that order, which would split it.", "The remaining notes are on the crystal's structure and ground state.", "r²SCAN can choose the wrong magnetic order, or give one to a crystal that really has none."], "caution": "The crystal's structure or ground state is in some doubt; see the notes after the results.", "structure": {"cell": {"a": 14.287, "b": 6.314, "c": 10.054, "beta": 134.25}, "sites": [["Tl", "8f", 0.161, 0.1911, 0.2432], ["Tc", "4e", 0, 0.711, 0.25], ["F", "4e", 0, 0.4032, 0.25], ["F", "8f", 0.0821, 0.0376, 0.9088], ["F", "8f", 0.0889, 0.2945, 0.6688], ["F", "8f", 0.1604, 0.3802, 0.9907]], "relaxed_in": "r²SCAN", "starting_structure": "a calculated one from the Alexandria database"}, "values": {"sites": {"Tl": {"Vzz_1e21_V_per_m2": 6.34, "asymmetry": 0.75}, "Tc": {"Vzz_1e21_V_per_m2": -14.3, "asymmetry": 0.29, "Vzz_axis": "towards a neighbouring F", "isotope": "99Tc", "quadrupole_coupling_size_MHz": 44.6, "highest_NQR_line_MHz": 7.39}, "F1": {"Vzz_1e21_V_per_m2": 15.3, "asymmetry": 0.46}, "F2": {"Vzz_1e21_V_per_m2": 15.5, "asymmetry": 0.31}, "F3": {"Vzz_1e21_V_per_m2": 11.4, "asymmetry": 0.13}, "F4": {"Vzz_1e21_V_per_m2": 16.4, "asymmetry": 0.27}}}, "ground_state": {"method": "r²SCAN", "program": "dft", "energy_above_hull_meV_per_atom": 50, "magnetic_order": "antiferromagnetic", "kind_of_order_is_decided_in_this_method": false}, "notes_on_the_results": {"notes": ["By Löwdin's projections, Tc's d orbitals hold 4.59 electrons, and dxy + dx²−y² − (dxz + dyz)/2 − dz² is −0.47, with z along the axis of Vzz. These counts move charge from anions to cations, so they compare only between sites with like neighbours, and to about 0.03 electron. A positive imbalance makes Vzz more positive, but uneven p orbitals, which aren't counted, often outweigh it.", "The remaining notes are on the crystal's structure and ground state.", "The magnetic order is undecided, since the lowest states are too close to rank with confidence.", "The gap depends on the order: in r²SCAN and on the same k-points, another state, with a net moment of 2.0 μB per formula unit, has a gap that is 0.14 eV narrower.", "Without a U, the gap in r²SCAN of a compound with moments on an open d shell can be several times too narrow."]}, "run_times": {"this_property": ["r²SCAN single point with electric field gradients (40 atoms, 72 k-points, spin-polarised): 86 s on 16 vCPUs (Intel Xeon).", "r²SCAN single point (40 atoms, 72 k-points, spin-polarised): 2.1 min on 16 vCPUs (Intel Xeon).", "Together these used 56 vCPU-minutes."]}}